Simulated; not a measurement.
{"formula": "AgZn7", "space_group": "Fm-3m", "property": "optical response and colour of a metal", "method": {"name": "r²SCAN", "program": "dft", "known_error": "In our tests on 21 metals, its reflectance near 633 nm missed the measured one by 4 percentage points in the median, but by 19 to 28 in copper, TiN and AuAl₂, and in an earlier test by 38 in VN."}, "notes": ["The spectrum is that of independent particles, without local fields or spin–orbit coupling. The free electrons' damping isn't calculated, but taken as 0.1 eV. The transitions between bands are smeared by 0.1 eV, and their lifetimes, which would smooth peaks and dips, are left out.", "A reflectance is a flat surface's at normal incidence, and the colour is that of its mirror reflection in daylight. They and ε are means over polarisations. The film is free-standing and has that mean ε, and the sunlight is AM1.5G. The sphere is far smaller than the wavelength, and a value for a range is a mean over photon energy.", "The lowest plasmon is taken as the first energy at which ε₁ rises through zero with an ε₂ under 2, or under 5 if that zero is sharp. The strongest peak of energy loss can lie far higher. Over 8 eV ε₁ often grazes zero, so the plasmon can be many eV wide, and another zero could have counted. Its energy hasn't been tested against measurement."], "values": {"unscreened_plasma_energy_of_free_electrons_eV": 9.48, "lowest_plasmon_eV": 11.28, "interband_onset_eV": null, "reflectance_percent": {"450 nm": 86, "550 nm": 89, "633 nm": 90, "650 nm": 90}, "permittivity_at_633_nm": {"ε1": -36, "ε2": 12}, "interband_ε2": {"0.5 eV": 68, "0.75 eV": 75, "1 eV": 60, "1.25 eV": 39, "1.5 eV": 24, "2 eV": 11, "3 eV": 4.7, "5 eV": 2.3}, "plasmonic_quality_−ε1/ε2_at_633_nm": 2.9, "colour_CIELAB": {"L*": 96, "a*": 0, "b*": 2, "C*": 2}, "sunlight_absorbed_by_an_opaque_piece_percent": 11, "daylight_through_a_10_nm_film_percent": 19, "absorption_of_a_small_sphere_in_water_um2_per_um3": {"400 to 700 nm": 6.5, "700 to 1350 nm": 0.91}, "mean_interband_ε2_from_800_to_2500_nm": 52}, "structure": {"cell": {"a": 7.751}, "sites": [["Ag", "4a", 0, 0, 0], ["Zn", "4b", 0.5, 0.5, 0.5], ["Zn", "24d", 0, 0.25, 0.25]], "relaxed_in": "r²SCAN", "starting_structure": "a calculated one from the Alexandria database"}, "ground_state": {"method": "r²SCAN", "program": "dft", "energy_above_hull_meV_per_atom": 51, "magnetic_order": "none"}, "notes_on_the_results": {"notes": ["With the transitions between bands, the lowest plasmon lies at 11.28 eV, where the mean ε₁ rises through zero and ε₂, with the free electrons' part, is 1.0.", "Up to 8 eV, the mean ε₂ of the transitions between bands has a local peak of 8.3 at 3.6 eV. It is already over 1 at 0.3 eV, the lowest energy that is looked at, so no onset is given. A clear window, in which it stays under 1 just above the plasmon, is looked for only where the plasmon lies under 5 eV.", "The absorption of a small sphere of it in water has no strong, clear peak between 0.5 and 5 eV, but rises to 116 μm² per μm³ by 5 eV. The sphere's plasmon needs ε₁ near −3.5 and a small ε₂."]}, "run_times": {"this_property": ["r²SCAN single point with independent-particle optics (8 atoms, 8×8×8 k-mesh, 93 bands, k·p interpolation between the k-points): 41 s on 4 vCPUs (AMD EPYC)."]}}